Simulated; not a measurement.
{"formula": "CaSnSiO5", "space_group": "C2/c", "property": "band gap", "method": {"name": "HSE06, without phonons or spin–orbit coupling, but for the values that name the coupling", "program": "dft"}, "notes": ["The change that spin–orbit coupling makes to the gap is from HSE06 made self-consistent with it.", "Coordinates of k are in the reciprocal axes of the conventional cell."], "values": {"band_gap_eV": 5.33, "gap_type": "indirect", "valence_top_at": "zone-boundary point k = (0.5, 0.5, 0)", "conduction_bottom_at": "Γ", "least_direct_gap_eV": 5.43, "least_direct_gap_at": "Γ", "band_gap_with_spin_orbit_eV": 5.34, "least_direct_gap_with_spin_orbit_eV": 5.43}, "structure": {"cell": {"a": 6.696, "b": 8.902, "c": 7.172, "beta": 113.48}, "sites": [["Ca", "4e", 0, 0.3369, 0.25], ["Sn", "4a", 0, 0, 0], ["Si", "4e", 0, 0.6812, 0.25], ["O", "4e", 0, 0.0876, 0.25], ["O", "8f", 0.1092, 0.2131, 0.628], ["O", "8f", 0.1752, 0.4333, 0.9124]], "relaxed_in": "r²SCAN", "starting_structure": "a measured one from the Crystallography Open Database"}, "ground_state": {"method": "r²SCAN", "program": "dft", "energy_above_hull_meV_per_atom": 0, "band_gap_eV": 4.25, "band_gap_with_spin_orbit_eV": 4.26, "magnetic_order": "none"}, "notes_on_the_results": {"on_the_method": {"known_error": "In our tests on crystals other than halides to which it gave 4 to 6 eV, HSE06 missed 14 measured band gaps by 0.4 eV on average, nearly always too narrow, and 28 edges of absorption by as much, either way."}}, "run_times": {"this_property": ["HSE06 single point with band energies, 2 runs (16 atoms, bands at 1 k-point): 33 s (3×3×3 k-mesh) and 50 s (30 k-points) on 16 vCPUs (AMD EPYC).", "HSE06+SOC single point with band energies (16 atoms, 3×3×3 k-mesh, bands at 1 k-point): 1.8 min on 16 vCPUs (AMD EPYC).", "Together these used 51 vCPU-minutes."]}}